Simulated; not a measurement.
{"film": "amorphous InGaZnO₄ of low density (5.53 g/cm³)", "defect": "an oxygen vacancy", "method": "Plane-wave PAW DFT in VASP 6.6.1, with the potentials In_d, Ga_d_GW, Zn, O and H, at 450 eV, in a periodic amorphous cell of about 72 metal atoms, made self-consistent at the one k-point (¼, ¼, ¼). Each run begins with a rough one in PBEsol, which in a charged cell gives a BRMIX warning, as it starts from neutral atoms. Every run is a single point at a structure that r²SCAN relaxed in our DFT code, in a cell that a learned potential had quenched. A defect's structure is a minimum from a search about one site. It needn't be the lowest there, nor its charge the stable one. The cell has one defect for about 100 O, and a uniform background cancels any charge. Its O are matched to the perfect film's by the least movement, which also names any vacant site, and a distance from the defect is from the nearest of that site and its H. r²SCAN and LAK are meta-GGAs, and HSE06 is a screened hybrid. A hyperfine coupling, as ESR or ENDOR sees it, is between the cell's one unpaired electron and a nucleus, with the atoms at rest, scalar relativity and no spin–orbit coupling. It has an isotropic (Fermi contact) part and a dipolar one, and its principal values include both. The core's polarisation is included for O, and left out for the metals. The nuclear g-factors are 5.586 for ¹H, −0.758 for ¹⁷O, 1.231 for ¹¹⁵In, 1.344 for ⁶⁹Ga and 0.350 for ⁶⁷Zn, from PySCF's table. An atom's spin is that within its own sphere, so the atoms' spins add up to less than one, and H's small sphere holds only about 37% of a neutral H atom's. The spread is the share of the atoms over which the spin lies, by the participation ratio of their spins' sizes. The pattern's standard deviation is that in field of all the ESR lines together, resolved splittings included, from the couplings of all the cell's In, Ga and H, taken as those isotopes, over all directions, at a g of 2 and in a much greater field. It isn't one line's width, and where one nucleus gives most of it, ESR may see separate lines. In, Ga and Zn count as bonded to O within 2.65, 2.35 and 2.5 Å, and to H within 2.45, 2.2 and 2.25, and H to O within 1.3.", "film's_making": "The film is modelled by 8 cubic, periodic and stoichiometric cells of 168 atoms, with no surface and no hydrogen of their own. A learned potential cooled each from a melt, at 10 K/ps from 1,900 to 700 K, in a swollen box that it then released, which left it less dense, with wider voids. r²SCAN relaxed the cells to zero pressure, though a cube keeps a shear stress of about 1 GPa, and aged them: it put a vacancy (neutral, and +2) or a proton at each O, or a hydride beside each metal atom, relaxed, undid that and relaxed again, and kept any form that was over 0.04 eV lower with no O–O or metal–metal bond. A wider search can still find lower ones. A sputtered or ALD film isn't made so, and its structure may differ.", "known_errors": "Such a form is almost never the stable one, and many sites have none. Of about 2,100, 99% lay over the mean of the two neighbouring charges in HSE06, and a neutral H atom by 1.7 to 3.2 eV. In eight small radicals in r²SCAN, each element's largest principal values were on average within 3% of those of PySCF with all electrons. In another, whose spin lies in a p orbital of O, r²SCAN's isotropic part there was 50% too large, and HSE06's 4%. At a Zn with spin in its d shell, the core's term that is left out can exceed the isotropic coupling. In six defects' cells in r²SCAN, four k-points moved the largest isotropic coupling by at most 3%, though in three the gap closed, so a larger cell, which wasn't tried, might not hold the electron so. LAK's and HSE06's values are at r²SCAN's structure, and would differ at their own. No second code has repeated a film.", "lab_check": "Against the largest principal values at ten nuclei, of interstitial Zn in ZnSe, H in CaF₂, muonium in MgO and the radicals ZnH, GaO and InO, HSE06's median miss was 5%, with eight within 30%, which passes our bars of 15% and three quarters. r²SCAN's was 5%, and LAK's 6%. But the only Ga and In among them, in GaO and InO, were 46 and 68% too small in HSE06, 30 and 44% in r²SCAN, and 10 and 12% in LAK. We found no measured coupling of a vacancy, or in a film.", "series": "Hyperfine couplings: oxygen vacancies in amorphous InGaZnO₄ of low density (5.53 g/cm³)", "cell": {"name": "cell 3, site 84", "atoms_with_no_defect": "In24 Ga24 Zn24 O96", "side_Å": 13.13, "film's_density_g/cm³": 5.53}, "charge": "+1", "metals_about_the_vacant_site_in_the_perfect_film": "In3Ga", "atoms_within_4_Å_of_the_defect_or_described_below,_by_their_numbers_in_this_cell,_xyz_in_Å": "the vacant site: 0.00 0.00 0.00; Ga 38: -1.82 0.02 -0.16; In 13: 0.64 -0.36 2.13; O 139: 1.70 1.24 1.10; In 15: 1.44 1.82 -1.03; In 1: 1.81 -1.84 -0.68; O 160: 1.13 -2.15 1.29; O 125: 2.33 -0.06 -1.52; O 106: -2.03 -0.19 -2.08; O 144: 0.13 -2.27 -1.85; O 152: -1.38 -0.57 2.52; O 79: -2.32 1.79 -0.53; Ga 24: 0.61 2.57 1.97; O 72: 0.54 3.35 0.17; O 98: 0.35 1.96 -2.79; Ga 37: -1.04 -1.43 -3.04; O 143: -3.46 -0.48 0.51; O 77: -1.29 2.75 2.04; O 133: 0.40 1.34 3.46; O 145: 3.77 -0.99 0.87; In 18: -1.53 -1.97 4.12", "electrons": "one more than O²⁻, OH⁻, H⁻ and H₂ need", "spin's_spread": {"r²SCAN": 0.027, "LAK": 0.028, "HSE06": 0.024}, "atom_with_the_most_spin_in_its_sphere": {"r²SCAN": "Ga 38", "LAK": "Ga 38", "HSE06": "Ga 38"}, "nuclei,_which_are_any_H_and_the_atoms_with_the_most_spin_or_contact_density": [{"nucleus": "⁶⁹Ga of atom 38", "neighbours": "O at 1.83, 1.87 and 1.95 Å; nearest metal Ga at 2.76 Å", "from_the_defect_Å": 1.83, "in_the_perfect_film": "O at 1.81, 1.84, 1.86 and 1.93 Å; nearest metal Ga at 2.74 Å", "moved_from_there_Å": 0.16, "spin_in_s,_p_and_d": {"r²SCAN": "0.147 0.129 -0.002", "LAK": "0.152 0.127 -0.004", "HSE06": "0.152 0.130 0.001"}, "isotropic_coupling_MHz": {"r²SCAN": 2850, "LAK": 2989, "HSE06": 2908}, "principal_values_MHz": {"r²SCAN": [2772, 2775, 3002], "LAK": [2907, 2910, 3150], "HSE06": [2828, 2831, 3065]}}, {"nucleus": "¹⁷O of atom 152", "neighbours_(and_how_many_O_each_metal_has)": "In at 2.07 Å (5 O), In at 2.13 Å (6 O), In at 2.18 Å (6 O)", "from_the_defect_Å": 2.93, "in_the_perfect_film": "In at 2.09 Å (6 O), In at 2.09 Å (6 O), In at 2.16 Å (6 O)", "moved_from_there_Å": 0.11, "spin_in_s,_p_and_d": {"r²SCAN": "0.007 0.052 0.000", "LAK": "0.008 0.057 0.000", "HSE06": "0.008 0.048 0.000"}, "isotropic_coupling_MHz": {"r²SCAN": -65.7, "LAK": -69.1, "HSE06": -65.8}, "principal_values_MHz": {"r²SCAN": [-54.7, -55.8, -86.6], "LAK": [-58.2, -59.1, -89.9], "HSE06": [-55.2, -56.3, -86.1]}}, {"nucleus": "¹⁷O of atom 79", "neighbours_(and_how_many_O_each_metal_has)": "Ga at 1.87 Å (3 O), Ga at 1.89 Å (4 O), In at 2.06 Å (6 O)", "from_the_defect_Å": 2.97, "in_the_perfect_film": "Ga at 1.86 Å (4 O), Ga at 1.88 Å (4 O), In at 2.06 Å (6 O)", "moved_from_there_Å": 0.07, "spin_in_s,_p_and_d": {"r²SCAN": "0.004 0.049 0.000", "LAK": "0.004 0.053 0.000", "HSE06": "0.004 0.048 0.000"}, "isotropic_coupling_MHz": {"r²SCAN": -31.7, "LAK": -34.6, "HSE06": -32.0}, "principal_values_MHz": {"r²SCAN": [-21.4, -21.9, -51.7], "LAK": [-24.4, -24.8, -54.7], "HSE06": [-21.9, -22.4, -51.9]}}, {"nucleus": "¹¹⁵In of atom 18", "neighbours": "O at 2.10, 2.13, 2.19, 2.22, 2.26 and 2.27 Å; nearest metal Zn at 3.06 Å", "from_the_defect_Å": 4.82, "in_the_perfect_film": "O at 2.09, 2.11, 2.20, 2.23, 2.27 and 2.29 Å; nearest metal Zn at 3.07 Å", "moved_from_there_Å": 0.03, "spin_in_s,_p_and_d": {"r²SCAN": "0.003 0.003 0.001", "LAK": "0.003 0.003 0.001", "HSE06": "0.003 0.003 0.001"}, "isotropic_coupling_MHz": {"r²SCAN": 98, "LAK": 88, "HSE06": 92}, "principal_values_MHz": {"r²SCAN": [94, 95, 105], "LAK": [84, 85, 96], "HSE06": [88, 89, 99]}}, {"nucleus": "¹¹⁵In of atom 13", "neighbours": "O at 2.03, 2.07, 2.17, 2.18 and 2.23 Å; nearest metal Ga at 2.94 Å", "from_the_defect_Å": 2.26, "in_the_perfect_film": "O at 2.05, 2.09, 2.19, 2.21, 2.26 and 2.32 Å; nearest metal Ga at 2.90 Å", "moved_from_there_Å": 0.1, "spin_in_s,_p_and_d": {"r²SCAN": "0.000 0.002 0.004", "LAK": "-0.002 0.000 0.004", "HSE06": "0.000 0.003 0.004"}, "isotropic_coupling_MHz": {"r²SCAN": -12.6, "LAK": -44.5, "HSE06": -1.0}, "principal_values_MHz": {"r²SCAN": [2.6, -19.5, -21.0], "LAK": [-29.1, -51.0, -53.3], "HSE06": [-9.1, -10.5, 16.7]}}, {"nucleus": "¹¹⁵In of atom 15", "neighbours": "O at 2.07, 2.11, 2.13, 2.15 and 2.23 Å; nearest metal Ga at 3.20 Å", "from_the_defect_Å": 2.54, "in_the_perfect_film": "O at 2.11, 2.16, 2.18, 2.20, 2.26 and 2.31 Å; nearest metal Ga at 3.18 Å", "moved_from_there_Å": 0.25, "spin_in_s,_p_and_d": {"r²SCAN": "0.002 0.001 0.001", "LAK": "0.001 0.000 0.001", "HSE06": "0.002 0.001 0.001"}, "isotropic_coupling_MHz": {"r²SCAN": 47.8, "LAK": 27.0, "HSE06": 47.1}, "principal_values_MHz": {"r²SCAN": [45.4, 45.7, 52.4], "LAK": [24.7, 25.1, 31.3], "HSE06": [44.3, 44.5, 52.4]}}], "ESR_pattern's_standard_deviation_mT": {"whole": {"r²SCAN": 114.6, "LAK": 120.0, "HSE06": 116.9}, "without_the_nucleus_that_adds_most": {"r²SCAN": 13.0, "LAK": 11.8, "HSE06": 12.1}}, "run_times": ["r²SCAN single point with spin, and hyperfine couplings, in VASP (167 atoms): 2,629 s on 16 vCPUs (AMD EPYC).", "LAK single point with spin, and hyperfine couplings, in VASP (167 atoms): 2,310 s on 16 vCPUs (AMD EPYC).", "HSE06 single point with spin, and hyperfine couplings, in VASP (167 atoms): 4,407 s on 32 vCPUs (AMD EPYC)."]}